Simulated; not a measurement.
{"formula": "Sc2Au4Zn5", "space_group": "Fmmm", "property": "Mössbauer parameters", "of": {"nucleus": "197Au"}, "method": {"name": "r²SCAN", "program": "dft", "known_error": "Those of linear gold(I) were 11 to 38% too small, and those of square-planar gold(III) up to 1.9 mm/s off, most of all where the measured one is near zero."}, "notes": ["Spin–orbit coupling is left out, which can move the gradients at and beside Au. In our tests it moved some heavy elements' by next to nothing, and Bi's in Bi₂Se₃ by over half.", "The line was fitted to shifts from −1.47 to +2.45 mm/s, so one outside that range may be further off."], "structure": {"cell": {"a": 5.134, "b": 8.692, "c": 17.543}, "sites": [["Sc", "8i", 0, 0, 0.3866], ["Au", "16m", 0, 0.1632, 0.1298], ["Zn", "4a", 0, 0, 0], ["Zn", "8e", 0.25, 0.25, 0], ["Zn", "8f", 0.25, 0.25, 0.25]], "relaxed_in": "r²SCAN", "starting_structure": "a guess, made by putting other elements into a known structure and scaling its cell"}, "values": {"sites": {"Au": {"isomer_shift_mm_per_s": null, "quadrupole_splitting_mm_per_s": -0.62, "Vzz_1e21_V_per_m2": -5.76, "asymmetry": 0.33, "Vzz_axis": "at 52° to its shortest bond (to Zn)"}}}, "ground_state": {"method": "r²SCAN", "program": "dft", "energy_above_hull_meV_per_atom": 49, "magnetic_order": "none"}, "notes_on_the_results": {"notes": ["The parameters are for atoms at rest. Velocities are for the γ ray of 77.3 keV. The splitting has the sign of eQVzz, for the ground level's tabulated quadrupole moment Q of +547 mb (Stone, IAEA, INDC(NDS)-0833, 2021).", "At Au the isomer shift comes out as +3.24 mm/s.", "By Löwdin's projections in the DFT code, Au's d orbitals hold 9.69 electrons, and dxy + dx²−y² − (dxz + dyz)/2 − dz² is +0.01, with z along the axis of Vzz. These counts move charge from anions to cations, so they compare only between sites with like neighbours, and to about 0.03 electron. A positive imbalance makes Vzz more positive, but uneven p orbitals, which aren't counted, often outweigh it.", "The isomer shift is against a source in Pt, from the density at the nucleus by a straight line that is fitted to the measured shifts of 12 sites. It misses those by nearly a fifth of their range, so the shift isn't given as a value."]}, "run_times": {"this_property": ["r²SCAN single point with electric field gradients (11 atoms, 960 k-points): 63 s on 4 vCPUs (Intel Xeon).", "r²SCAN single point with electric field gradients on a coarser k-mesh as a check (11 atoms, 448 k-points): 38 s on 4 vCPUs (Intel Xeon).", "r²SCAN single point (11 atoms, 448 k-points): 58 s on 4 vCPUs (Intel Xeon).", "Together these used 11 vCPU-minutes."]}}